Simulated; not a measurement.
{"formula": "Ca2Cu3GaAl4", "space_group": "P-4m2", "property": "optical response and colour of a metal", "method": {"name": "r²SCAN", "program": "dft", "known_error": "In our tests on 21 metals, its reflectance near 633 nm missed the measured one by 4 percentage points in the median, but by 19 to 28 in copper, TiN and AuAl₂, and in an earlier test by 38 in VN."}, "notes": ["The spectrum is that of independent particles, without local fields or spin–orbit coupling. The free electrons' damping isn't calculated, but taken as 0.1 eV. The transitions between bands are smeared by 0.1 eV, and their lifetimes, which would smooth peaks and dips, are left out.", "A reflectance is a flat surface's at normal incidence, and the colour is that of its mirror reflection in daylight. They and ε are means over polarisations. The film is free-standing and has that mean ε, and the sunlight is AM1.5G. The sphere is far smaller than the wavelength, and a value for a range is a mean over photon energy. The dip is the lowest clear local minimum from 390 to 750 nm, and its place is only rough.", "r²SCAN puts the filled d bands of Cu too high, so any transitions from them begin too low, in a true metal by some tenths of an eV.", "The lowest plasmon is taken as the first energy at which ε₁ rises through zero with an ε₂ under 2, or under 5 if that zero is sharp. The strongest peak of energy loss can lie far higher. Over 8 eV ε₁ often grazes zero, so the plasmon can be many eV wide, and another zero could have counted. Its energy hasn't been tested against measurement."], "values": {"unscreened_plasma_energy_of_free_electrons_eV": 5.75, "least_unscreened_plasma_energy_over_polarisations_eV": 4.75, "polarisation_of_plasmon_and_onset": "across c", "lowest_plasmon_eV": 13.25, "interband_onset_eV": null, "reflectance_percent": {"450 nm": 51, "550 nm": 59, "633 nm": 63, "650 nm": 63}, "permittivity_at_633_nm": {"ε1": -7.3, "ε2": 14}, "dip_in_reflectance": {"wavelength_nm": 420, "reflectance_percent": 47}, "interband_ε2": {"0.5 eV": 82, "0.75 eV": 44, "1 eV": 23, "1.25 eV": 16, "1.5 eV": 17, "2 eV": 13, "3 eV": 10, "5 eV": 5.2}, "plasmonic_quality_−ε1/ε2_at_633_nm": 0.52, "colour_CIELAB": {"L*": 81, "a*": -1, "b*": 7, "C*": 7}, "sunlight_absorbed_by_an_opaque_piece_percent": 32, "daylight_through_a_10_nm_film_percent": 30, "width_of_hyperbolic_range_eV": 0.0, "absorption_of_a_small_sphere_in_water_um2_per_um3": {"400 to 700 nm": 22, "700 to 1350 nm": 5.0}, "mean_interband_ε2_from_800_to_2500_nm": 30}, "structure": {"cell": {"a": 4.162, "c": 10.499}, "sites": [["Ca", "2g", 0, 0.5, 0.2525], ["Cu", "1a", 0, 0, 0], ["Cu", "2g", 0, 0.5, 0.6293], ["Ga", "1b", 0.5, 0.5, 0], ["Al", "1c", 0.5, 0.5, 0.5], ["Al", "1d", 0, 0, 0.5], ["Al", "2g", 0, 0.5, 0.8604]], "relaxed_in": "r²SCAN", "starting_structure": "a calculated one from the Alexandria database"}, "ground_state": {"method": "r²SCAN", "program": "dft", "energy_above_hull_meV_per_atom": 79, "magnetic_order": "none"}, "notes_on_the_results": {"notes": ["The free electrons' plasma energy is 5.75 eV (6.2 across c and 4.7 along c). The plasmon is given for light polarised across c, where the crystal conducts best. With the transitions between bands, the lowest plasmon lies at 13.25 eV, where that polarisation's ε₁ rises through zero and ε₂, with the free electrons' part, is 0.40.", "Up to 8 eV, the mean ε₂ of the transitions between bands has a local peak of 12 at 3.2 eV. For light polarised across c, the ε₂ of the transitions between bands is already over 1 at 0.3 eV, the lowest energy that is looked at, so no onset is given. A clear window, in which it stays under 1 just above the plasmon, is looked for only where the plasmon lies under 5 eV.", "At 633 nm, by axis, ε is −5.3 + 16i across c and −11 + 8.7i along c. Depending on the polarisation, it reflects 58% across c and 72% along c, a contrast of 14 points.", "The absorption of a small sphere of it in water has no strong, clear peak between 0.5 and 5 eV, but rises to 102 μm² per μm³ by 5 eV. The sphere's plasmon needs ε₁ near −3.5 and a small ε₂.", "From 2.60 eV to 3.31 eV, ε₁ is negative for one polarisation and positive for another. But to count as hyperbolic it has to be larger in size than ε₂ in both, and no such range is 0.05 eV wide. Within that stretch it comes nearest at 2.92 eV, where ε is −3.9 + 9.6i across c and 2.2 + 9.7i along c."]}, "run_times": {"this_property": ["r²SCAN single point with independent-particle optics (10 atoms, 384 k-points, 192-point k-mesh for the optics, 118 bands, k·p interpolation between the k-points): 98 s on 4 vCPUs (AMD EPYC)."]}}